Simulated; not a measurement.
{"formula": "Cu2CdGeSe2S2", "space_group": "C2", "property": "piezoelectric response", "method": {"name": "r²SCAN, from the Berry phases and stresses of strained cells, the Born charges and the vibrations at Γ, at 0 K", "program": "dft", "known_error": "In our tests of r²SCAN on three crystals like wurtzite, d₃₃ was 2 to 20% from the measured one, and a soft crystal's coefficients, or those whose electrons' and atoms' parts largely cancel, can be much further off."}, "notes": ["The coefficients are the independent ones of one domain, in Voigt's notation, with x along a and y in the plane of a and b. e is for a held strain, and d for a free crystal.", "The remaining notes are on the crystal's structure and ground state.", "r²SCAN puts Cu's and Ag's filled d levels too high, so such a compound's gap is typically 0.6 to 1.1 eV too narrow, and can close."], "caution": "Some of these results are doubtful; see the notes after them.", "values": {"largest_longitudinal_e_C_per_m2": 0.17, "largest_longitudinal_d_pC_per_N": 2.4, "largest_shear_d_pC_per_N": 5.1, "size_of_hydrostatic_d_pC_per_N": 0.2, "largest_longitudinal_g_mV_m_per_N": 21.3, "largest_thickness_coupling_k2_percent": 0.2, "largest_shear_thickness_coupling_k2_percent": 0.7, "largest_clamped_film_e31f_C_per_m2": 0.2, "largest_harvesting_figure_GPa": 0.3, "e_C_per_m2": {"e14": -0.02, "e16": 0.11, "e21": 0.15, "e22": 0.03, "e23": -0.14, "e25": -0.07, "e34": -0.13, "e36": -0.13}, "d_pC_per_N": {"d14": -0.5, "d16": 2.8, "d21": 1.9, "d22": 0.7, "d23": -2.5, "d25": -1.3, "d34": -3.5, "d36": -3.3}, "elastic_constants_GPa": {"C11": 104, "C12": 59.5, "C13": 44.7, "C22": 95.0, "C23": 61.1, "C33": 106, "C44": 38.4, "C55": 23.4, "C66": 38.8, "C15": -11.7, "C25": -0.8, "C35": 7.4, "C46": -0.9}}, "structure": {"cell": {"a": 12.092, "b": 5.626, "c": 5.64, "beta": 117.02}, "sites": [["Cu", "4c", 0.2505, 0, 0.2798], ["Cd", "2a", 0, 0.4955, 0], ["Ge", "2b", 0, 0.015, 0.5], ["Se", "4c", 0.1381, 0.7775, 0.8663], ["S", "4c", 0.1313, 0.2344, 0.4021]], "relaxed_in": "r²SCAN", "starting_structure": "a calculated one from the Open Quantum Materials Database"}, "ground_state": {"method": "r²SCAN", "program": "dft", "energy_above_hull_meV_per_atom": 12, "magnetic_order": "none"}, "notes_on_the_results": {"notes": ["The longitudinal e is largest in size along (x, y, z) = (0.21, 0.56, 0.80), at −0.17 C/m². Of that, +0.69 comes from the electrons with the atoms held, and −0.86 from the atoms' shifts.", "A plate's most nearly longitudinal thickness vibration has a coupling k² of up to 0.2%, with the plate's normal along (x, y, z) = (0.21, 0.54, 0.81). Along it, the static permittivity with the cell held is 12.6, and the stiffness against stretching is 120 GPa. A shear thickness vibration's k² is up to 0.7%, with the normal along (x, y, z) = (−0.36, 0.70, 0.62). Its motion is along (x, y, z) = (0.88, 0.04, 0.48), with an e of 0.18 C/m² in size and a stiffness at zero field of 37.3 GPa. The static permittivity along that normal is 12.6.", "In a film that its substrate holds in the plane, the transverse coefficient e₃₁,f, which is the charge on its faces for a stretch in the plane, is up to 0.20 C/m² in size, with the film's normal along (x, y, z) = (−0.45, 0.10, 0.89). With that normal, e₃₁,f is +0.20 C/m² for a stretch along (x, y, z) = (−0.60, 0.71, −0.38), against −0.18 for one across that. Of the +0.20, −0.63 comes from the electrons with the atoms held, and +0.83 from the atoms' shifts. The harvesting figure e₃₁,f²/ε is up to 0.3 GPa, with the normal along (x, y, z) = (−0.45, 0.09, 0.89), where the film's relative permittivity is 12.5.", "In size, the largest longitudinal d is 2.4 pC/N, along (x, y, z) = (0.19, 0.55, 0.82). The largest voltage coefficient g of a plate with electrodes on its faces, which is d over the free crystal's permittivity, both along its normal, is 21.3 mV m/N, along (x, y, z) = (0.19, 0.55, 0.82). The largest shear coefficient of any cut is 5.1 pC/N in size, with the field along (x, y, z) = (−0.49, 0.00, 0.87), and the shear in the plane normal to the field. The hydrostatic coefficient, which is the polarisation that an equal pressure on all sides gives, is 0.2 pC/N in size. For a field along the polar axis, in whichever sense gives the larger result, the least of the three principal strain coefficients is −2.0 pC/N.", "The electrons' and the atoms' parts largely cancel, so e and the figures that follow from it are rough."]}, "run_times": {"this_property": ["r²SCAN DFPT Γ-point phonons, permittivity and Born charges with their ground state (8 atoms, 240 k-points, further k-points of its own for the field's response): 2.3 min on 16 vCPUs (AMD EPYC).", "r²SCAN single point with Berry-phase polarisation, 9 runs (8 atoms, 8×8×8 k-mesh): 33 to 74 s each on 16 vCPUs (AMD EPYC), summing to 7.2 min.", "Together these used 2.5 vCPU-hours."]}}